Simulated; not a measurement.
{"formula": "Cs2TlAg2Br7", "space_group": "I4/mmm", "property": "orbital make-up of the electronic states", "method": {"name": "r²SCAN+rVV10, with Löwdin's projections of the states", "program": "our DFT code", "known_error": "In our tests on 61 crystals, our DFT code and VASP agreed within 0.05 eV on a centre and 1 point on a share nine times in ten, but another choice of orbitals often changes a share by 10 to 60% of itself, and typically moves a centre by 0.1 eV, or by 0.3 for an early metal's d and 0.7 for a metal's p."}, "notes": ["Our DFT code projects the states on free atoms' orbitals, made orthogonal by Löwdin's method, and our own script averages over energy, so counts and shares are approximate.", "A shell's centre is the mean energy of the middle 80% of its filled states, over all its element's atoms, and its marks are the means around their 10% and 90% points. Its count includes its share of the bonds, so a formally empty shell has one too.", "Energies are from the Fermi level, and states are counted down to −12 eV, or −17 for Cs 5p, Tl 6s, Tl 6p and Br 4p. A shell may have gaps between its marks, so its centre is a mean and needn't be a level. Weight in a distant band can pull a mark far out, and the centre too.", "Densities of states are of both spins, and are converged to about 5%, except beside narrow peaks and in dips. Those at the Fermi level are averaged over about 0.1 eV, so beside a steep edge they take in its tail.", "The empty d shell of Cs isn't projected on, though those of Ca, Sr and Ba are. So the other atoms' figures take in part of that weight, and can read up to about a fifth higher than they would beside one of those three.", "The rest of the states lies in shells that aren't named, such as most elements' outer s, or in no orbital, as between the atoms. Most metals' empty p shells aren't projected on, so their neighbours' counts and shares take in part of that weight.", "These states are calculated without spin–orbit coupling, which would split Br 4p, Cs 5p and Tl 6p."], "caution": "The crystal's structure or ground state is in some doubt; see the notes after the results.", "structure": {"cell": {"a": 5.347, "c": 27.704}, "sites": [["Cs", "4e", 0, 0, 0.1786], ["Tl", "2a", 0, 0, 0], ["Ag", "4e", 0, 0, 0.4048], ["Br", "2b", 0, 0, 0.5], ["Br", "4e", 0, 0, 0.3079], ["Br", "8g", 0, 0.5, 0.0875]], "relaxed_in": "r²SCAN+rVV10", "starting_structure": "a calculated one from the Alexandria database"}, "values": {"filled_shells": {"Cs 5p": {"electrons_per_atom": 6.0, "centre_eV": -7.26, "lower_mark_eV": -7.3, "upper_mark_eV": -7.1}, "Tl 6s": {"electrons_per_atom": 2.0, "centre_eV": -3.88, "lower_mark_eV": -4.9, "upper_mark_eV": -1.2}, "Tl 6p": {"electrons_per_atom": 0.7, "centre_eV": null, "lower_mark_eV": null, "upper_mark_eV": -1.6}, "Ag 4d": {"electrons_per_atom": 9.6, "centre_eV": -3.79, "lower_mark_eV": -4.9, "upper_mark_eV": -1.7}, "Br 4p": {"electrons_per_atom": 5.5, "centre_eV": -1.96, "lower_mark_eV": -4.5, "upper_mark_eV": -0.9}}, "states_at_the_fermi_level_per_eV_per_atom": 0.18, "mean_states_per_eV_per_atom_in_ranges_from_the_fermi_level": {"−1.5 to 0 eV": 1.04, "−0.3 to 0 eV": 0.19, "0 to 0.3 eV": 0.2, "0 to 1.5 eV": 0.11}, "shares_at_the_fermi_level_percent": {"Br 4p": 70, "Ag 4d": 27, "the rest": 3}, "states_at_the_fermi_level_per_eV_per_atom_of_its_element": {"Tl 6s": 0.0, "Tl 6p": 0.001, "Ag 4d": 0.29, "Br 4p": 0.21}}, "ground_state": {"method": "r²SCAN+rVV10", "program": "our DFT code", "energy_above_hull_meV_per_atom": 40, "magnetic_order": "none"}, "notes_on_the_results": {"notes": ["Part of Tl 6p lies far down, among the s bands, which pull its lower mark down to −14.7 eV, and can pull its centre too, which comes out at −4.57 eV, so neither is given as a value.", "Within 1.5 eV of the Fermi level the density of states, per eV and atom and averaged over about 0.1 eV, is highest (3.09) at −1.25 eV. It stays above half of that from −1.73 to −1.12 eV, which reaches beyond those 1.5 eV. Within 1.5 eV of the Fermi level it is lowest (0.000) at the upper end of that range.", "The remaining notes are on the crystal's structure and ground state.", "In our runs, under 1% of the halogen-rich crystals that began from a measured structure were metals without moments. So the real crystal may distort, split its valences or take moments, and have a gap, though HSE06 seldom opened one in such a metal's own structure."]}, "run_times": {"this_property": ["Our DFT code, r²SCAN+rVV10 single point with density of states (12 atoms, 7×7×7 k-mesh, 13×13×13 k-mesh for the density of states): 72 s on 16 vCPUs (Intel Xeon)."]}}